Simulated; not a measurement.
{"formula": "Sr2LaAl9", "space_group": "R-3m", "property": "relaxed structure and formation energy", "method": {"name": "r²SCAN", "program": "dft", "known_error": "On alloys and other crystals with few anions or none in our tests, it missed measured formation enthalpies by 0.05 eV per atom and volumes by 1.5% on average. Its competing phases and elements may have used any of our builds. Put on one zero, their energies agreed within 0.13 meV per atom in nine of ten, but about one magnetic run in fifty ended in another state."}, "notes": ["A learned potential took the relaxation's first steps, and DFT finished it. No distortion of lower symmetry was looked for, except any that an order of spins or orbitals brings, so the crystal may be unstable against one.", "The hull is built from a list of measured and predicted phases of these elements, in the same method. Most of those were relaxed by a learned potential and then loosely by DFT, which in a few left the potential's cell as it was.", "The states at the Fermi level are averaged over about 0.1 eV.", "A label such as Al1 counts that element's sites, in the structure's order.", "The formation energy is relative to fcc Sr (ferromagnetic in r²SCAN, unlike the real metal; the moments lower that metal by about 8 meV per Sr atom), double hcp La and fcc Al.", "Our list of phases has no other structure of this formula, so none was compared."], "values": {"formation_energy_eV_per_atom": -0.303, "energy_above_hull_meV_per_atom": 41, "cohesive_energy_eV_per_atom": 3.62, "band_gap_eV": 0.0, "states_at_fermi_level_per_eV_per_atom": 0.44, "unenhanced_sommerfeld_coefficient_mJ_per_K2_per_mol_of_atoms": 1.05, "density_g_per_cm3": 3.57, "volume_Å3_per_atom": 21.61, "magnetic_order": "none", "dimensions_of_bonding": 3, "is_polar": false, "nearest_neighbours_Å": {"Al–Al": 2.7, "La–Al": 3.33, "Sr–Al": 3.34}, "neighbours": {"Sr": "12 Al (6 at 3.34, 3 at 3.39 and 3 at 3.44 Å), 3 Sr at 3.58 Å and 1 La at 3.84 Å", "La": "18 Al (6 at 3.33 and 12 at 3.60 Å) and 2 Sr at 3.84 Å", "Al1": "6 Al at 2.90 Å and 6 Sr at 3.39 Å [icosahedron]", "Al2": "6 Al (3 at 2.70 and 3 at 2.75 Å) and 3 La at 3.33 Å", "Al3": "7 Al at 2.70 to 2.92 Å, 3 Sr (2 at 3.34 and 1 at 3.44 Å) and 2 La at 3.60 Å [icosahedron]"}, "lowest_mixture_of_other_formulas": [{"formula": "SrAl4", "space_group": "I4/mmm", "share_of_atoms": 0.417, "formation_energy_eV_per_atom": -0.26, "structure_is_from": "the Materials Project"}, {"formula": "LaAl3", "space_group": "P6_3/mmc", "share_of_atoms": 0.333, "formation_energy_eV_per_atom": -0.481, "structure_is_from": "the Materials Project"}, {"formula": "SrAl2", "space_group": "Imma", "share_of_atoms": 0.25, "formation_energy_eV_per_atom": -0.3, "structure_is_from": "the Materials Project"}], "energy_above_that_mixture_meV_per_atom": 41}, "structure": {"cell": {"a": 5.76, "c": 27.08}, "sites": [["Sr", "6c", 0, 0, 0.142], ["La", "3a", 0, 0, 0], ["Al", "3b", 0, 0, 0.5], ["Al", "6c", 0, 0, 0.335], ["Al", "18h", 0.1646, 0.8354, 0.2537]], "relaxed_in": "r²SCAN", "before_relaxation": {"source": "a calculated one from the Alexandria database", "space_group": "R-3m", "cell": {"a": 5.788, "c": 27.083}, "sites": [["Sr", "6c", 0, 0, 0.1417], ["La", "3a", 0, 0, 0], ["Al", "3b", 0, 0, 0.5], ["Al", "6c", 0, 0, 0.3349], ["Al", "18h", 0.1642, 0.8358, 0.2537]]}}, "notes_on_the_results": {"notes": ["No moments survive from a start with parallel spins."]}, "run_times": {"relaxation_and_ground_state": ["The learned potential PET-MAD, first guess at the structure, which DFT may not use (12 atoms): 11 s on 4 vCPUs (AMD EPYC).", "r²SCAN single point, 4 runs (12 atoms): from 8 s (196 k-points, light settings) to 16 s (196 k-points, spin-polarised, light settings) on 4 vCPUs, summing to 52 s.", "r²SCAN relaxation (12 atoms, 196 k-points, 4 steps): 8 s on 16 vCPUs (AMD EPYC).", "r²SCAN single point with band energies (12 atoms, 196 k-points, bands at 98 k-points): 16 s on 16 vCPUs (AMD EPYC).", "Together these used 11 vCPU-minutes."]}}